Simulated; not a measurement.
{"formula": "SrCaF4", "space_group": "I4_1/amd", "property": "phonon spectrum", "method": {"name": "harmonic phonons by finite displacements in r²SCAN", "program": "The DFT code for the forces and phonopy 4.13 for the interpolation, with our own scripts for the force constants and sums", "known_error": "In our tests of r²SCAN on insulators without moments, the highest optical frequency at Γ, without any longitudinal shift, was typically 1.3% from the measured one (91 crystals) and the entropy at 298 K 1.2% (62), with nine in ten within about 6 and 4%, but one soft polar mode was 30% too low."}, "notes": ["The force constants are from frozen waves at 4 distinct wavevectors, on a superlattice that is at least 11 Å across.", "The LO–TO splitting is from Born charges and ε∞ found by perturbation theory with r²SCAN.", "The optical frequencies at Γ are without the shift of the longitudinal modes.", "The sums over the modes are given whether or not the crystal survives to each temperature, and leave out anharmonicity and thermal expansion.", "An instability between the calculated wavevectors could be missed, as could a weak one to a uniform strain.", "The Debye temperature is that of a Debye spectrum with the same mean frequency, and can lie far from the usual one, which rests on the sound waves.", "The dispersion's lines are in the reciprocal axes of the conventional cell, and run from Γ up to the wave that doubles the primitive cell. A point with * is interpolated, which is least sure for the lowest branches, and can make a real mode imaginary. At ζ = 0 the longitudinal modes have their shift for that direction.", "Wavevectors q are in the reciprocal axes of the conventional cell.", "The remaining notes are on the crystal's structure and ground state.", "The gap of a halide in r²SCAN is typically 25 to 35% too narrow, by our tests."], "structure": {"origin_choice": 2, "cell": {"a": 5.629, "c": 11.193}, "sites": [["Sr", "4a", 0, 0.75, 0.125], ["Ca", "4b", 0, 0.25, 0.375], ["F", "16f", 0.2638, 0, 0]], "relaxed_in": "r²SCAN", "starting_structure": "a calculated one from the Alexandria database"}, "values": {"has_imaginary_modes": false, "highest_frequency_cm-1": 431, "optical_frequencies_at_gamma_cm-1": [119, 145, 145, 155, 165, 168, 170, 179, 184, 185, 185, 207, 207, 226, 226, 232, 240, 240, 255, 255, 268, 268, 270, 307, 307, 307, 318, 318, 327, 336, 352, 364, 376], "highest_longitudinal_frequency_at_gamma_cm-1": 431, "frequencies_at_zone_boundary_cm-1": {"q = (0, 0, 1)": [83, 83, 88, 88, 140, 140, 148, 148, 158, 158, 183, 183, 184, 184, 191, 191, 219, 219, 226, 226, 251, 251, 273, 273, 302, 302, 312, 312, 315, 315, 318, 318, 376, 376, 408, 408], "q = (1/2, 0, 1/2)": [87, 92, 113, 114, 125, 150, 151, 157, 176, 191, 192, 196, 198, 200, 213, 228, 234, 237, 237, 241, 244, 252, 255, 260, 278, 288, 294, 299, 308, 317, 328, 328, 353, 362, 386, 403], "q = (1/2, 1/2, 0)": [102, 102, 112, 112, 119, 119, 140, 140, 205, 205, 212, 212, 225, 225, 242, 242, 248, 248, 248, 248, 263, 263, 268, 268, 274, 274, 293, 293, 317, 317, 320, 320, 330, 330, 367, 367]}, "dispersion_cm-1": {"(ζ, 0, 0)": {"ζ = 0": [0, 0, 0, 119, 145, 145, 155, 165, 168, 170, 179, 184, 185, 185, 207, 213, 226, 226, 232, 240, 255, 255, 262, 268, 270, 307, 307, 307, 318, 318, 327, 336, 352, 364, 376, 431], "ζ = 1/2*": [82, 85, 116, 119, 127, 130, 164, 164, 164, 173, 198, 199, 208, 209, 216, 228, 228, 228, 235, 243, 253, 257, 260, 267, 267, 276, 289, 307, 310, 320, 326, 330, 358, 366, 368, 412], "ζ = 1": [83, 83, 88, 88, 140, 140, 148, 148, 158, 158, 183, 183, 184, 184, 191, 191, 219, 219, 226, 226, 251, 251, 273, 273, 302, 302, 312, 312, 315, 315, 318, 318, 376, 376, 408, 408]}, "(ζ, ζ, 0)": {"ζ = 0": [0, 0, 0, 119, 145, 145, 155, 165, 168, 170, 179, 184, 185, 185, 207, 213, 226, 226, 232, 240, 255, 255, 262, 268, 270, 307, 307, 307, 318, 318, 327, 336, 352, 364, 376, 431], "ζ = 1/4*": [61, 70, 112, 127, 129, 140, 145, 154, 169, 196, 202, 203, 205, 205, 211, 222, 224, 225, 242, 243, 251, 260, 266, 268, 283, 294, 298, 310, 310, 316, 318, 327, 347, 357, 365, 410], "ζ = 1/2": [102, 102, 112, 112, 119, 119, 140, 140, 205, 205, 212, 212, 225, 225, 242, 242, 248, 248, 248, 248, 263, 263, 268, 268, 274, 274, 293, 293, 317, 317, 320, 320, 330, 330, 367, 367]}, "(0, 0, ζ)": {"ζ = 0": [0, 0, 0, 119, 145, 145, 155, 165, 168, 170, 179, 184, 185, 185, 207, 207, 226, 226, 240, 240, 255, 255, 268, 268, 270, 307, 307, 307, 318, 318, 323, 336, 352, 364, 376, 428], "ζ = 1/2*": [44, 44, 88, 123, 123, 139, 151, 158, 165, 174, 174, 176, 179, 203, 203, 205, 210, 210, 233, 233, 245, 261, 261, 292, 294, 294, 309, 309, 315, 318, 318, 322, 366, 372, 388, 423], "ζ = 1": [83, 83, 88, 88, 140, 140, 148, 148, 158, 158, 183, 183, 184, 184, 191, 191, 219, 219, 226, 226, 251, 251, 273, 273, 302, 302, 312, 312, 315, 315, 318, 318, 376, 376, 408, 408]}}, "density_of_states": {"bin_width_cm-1": 25, "percent_of_modes": [0, 0, 1, 4, 6, 7, 7, 7, 13, 12, 9, 8, 13, 2, 6, 3, 1, 0]}, "mean_frequency_cm-1": 235, "mean_frequency_by_element_cm-1": {"Sr": 156, "Ca": 215, "F": 260}, "debye_temperature_of_the_mean_frequency_K": 452, "widest_gap_cm-1": 0, "zero_point_energy_meV_per_atom": 43.8, "vibrational_free_energy_meV_per_atom": {"50 K": 44, "100 K": 42, "200 K": 30, "298 K": 9, "600 K": -98, "1000 K": -298}, "vibrational_entropy_J_per_K_mol_atoms": {"50 K": 1.2, "100 K": 5.9, "200 K": 16.7, "298 K": 25.1, "600 K": 41.5, "1000 K": 54.0}, "isochoric_heat_capacity_J_per_K_mol_atoms": {"50 K": 3.2, "100 K": 11.1, "200 K": 19.5, "298 K": 22.2, "600 K": 24.2, "1000 K": 24.7}, "isochoric_specific_heat_at_298_K_J_per_g_K": 0.654, "mean_on_site_force_constant_N_per_m": {"Sr": 152, "Ca": 122, "F": 82}, "rms_displacement_along_one_axis_at_298_K_Å": {"Sr": 0.08, "Ca": 0.083, "F": 0.099}, "rms_displacement_along_one_axis_at_0_K_Å": {"Sr": 0.039, "Ca": 0.048, "F": 0.062}, "rms_displacement_by_axis_at_298_K_Å": {"Sr": {"c": 0.08, "perpendicular to c": 0.079}, "Ca": {"c": 0.083, "perpendicular to c": 0.083}, "F": {"c": 0.099, "perpendicular to c": 0.098}}}, "measured": ["Measured on Ca0.5Sr0.5F2 (alloy, Fm-3m): Debye temperature 346 K (diffraction, X-ray Debye-Waller factor)."], "ground_state": {"method": "r²SCAN", "program": "dft", "energy_above_hull_meV_per_atom": 14, "magnetic_order": "none"}, "notes_on_the_results": {"notes": ["The zone's boundary is listed only where a wave doubles the cell. The softest mode there has 52% of its kinetic energy on Sr, 37% on F and 12% on Ca, and moves the atoms mostly perpendicular to c. Sr moves furthest.", "The spectrum has no gap wider than 6 cm⁻¹."]}, "run_times": {"this_property": ["r²SCAN single point, 27 runs: from 4 s (12 atoms, 4×4×4 k-mesh) to 29 s (24 atoms, 32 k-points) on 4 vCPUs, summing to 8.2 min.", "r²SCAN DFPT permittivity and Born charges with their ground state (12 atoms, 75 k-points, further k-points of its own for the field's response): 8 s on 16 vCPUs (Intel Xeon).", "phonopy, phonon spectrum and thermal properties from given force constants (12 atoms): 5 s on 4 vCPUs (Intel Xeon).", "phonopy, phonon density of states from given force constants (12 atoms): 2 s on 4 vCPUs (Intel Xeon).", "phonopy, phonon dispersion from given force constants (12 atoms): 1 s on 4 vCPUs (Intel Xeon).", "Together these used 36 vCPU-minutes."]}}